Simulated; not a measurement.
{"formula": "Rb2WO4", "space_group": "C2/m", "property": "point defect", "of": {"defect": "interstitial H"}, "method": {"name": "r²SCAN supercell at one k-point, searched from several starting structures in PBEsol, corrected for its size, and set against HSE06's band edges", "program": "VASP 6.6.1, with our DFT code for the band edges and the permittivity, and pydefect 0.10.1 for the correction", "known_error": "Hydrogen's levels were 0.07 eV from measured ones on average in eight semiconductors, though in wide gaps it came out deep where a shallow state is also seen; formation energies were 0.5 eV off for Schottky and Frenkel pairs, nearly all in halides, and a like calculation of neutral oxygen vacancies was 0.8 eV off."}, "notes": ["Charges from +1 to −1 were calculated, in a supercell of 56 atoms whose images lie 10.1 Å apart. There, at one mean-value k-point, away from Γ, VASP relaxed eleven defect structures with PBEsol, and then, with r²SCAN, the best at each charge that the defect held. A relaxation stops, often at its first step in the second functional, once it is predicted to gain under 4 meV more in the first or 8 meV in the second, and that gain is counted. One that runs out of steps may have up to 50 meV left. The size correction (after Kumagai and Oba) uses a static permittivity of 5.0 to 8.0 by axis.", "Only its likeliest places were calculated, so a lower one may have been missed. Only the nearest neighbours are listed, so longer bonds may be left out. In such a compound of W, HSE06's gap may be too wide as well as too narrow, and the levels' depths err with it. The edges' error also passes into the formation energies of charged states, and of those with a shallow or localised carrier.", "The remaining notes are on the crystal's structure and ground state.", "In a wide-gap oxide of Ti, V, Nb, Ta, Mo or W, the gap in r²SCAN is typically 0 to 15% below the measured edge of absorption, by our tests."], "caution": "Some of these results are doubtful; see the notes after them.", "structure": {"cell": {"a": 12.874, "b": 6.27, "c": 7.874, "beta": 115.82}, "sites": [["Rb", "4i", 0.0104, 0, 0.2368], ["Rb", "4i", 0.3444, 0, 0.2553], ["W", "4i", 0.3257, 0, 0.7774], ["O", "4i", 0.1746, 0, 0.6258], ["O", "4i", 0.4097, 0, 0.6472], ["O", "8j", 0.1421, 0.2681, 0.0782]], "relaxed_in": "r²SCAN", "starting_structure": "a measured one from the Crystallography Open Database"}, "values": {"host_band_gap_eV": 6.17, "stable_charges": [1, -1], "transition_levels": [{"charges": "+1/-1", "above_valence_band_eV": 4.19, "below_conduction_band_eV": 1.98}], "formation_energy_with_fermi_level_at_valence_band_top_eV": {"+1": -2.13, "0": 2.53, "-1": 6.26}, "formation_energy_with_fermi_level_in_mid_gap_eV": 0.96, "growth_for_these_energies": {"favours_the_defect": "most", "chemical_potentials_from_elements_at_0_K_eV": {"H": -0.71}, "in_equilibrium_with": ["H₂ gas at 1000 K and 1 bar"]}, "capture_of_a_carrier": {"charge_before": -1, "captures": "hole", "zero_phonon_line_eV": 3.72, "relaxation_energy_eV": 1.71, "mean_phonon_energy_meV": null, "huang_rhys_factor": null, "classical_barrier_to_nonradiative_capture_eV": null, "emission_peak_if_radiative_eV": 2.01, "emission_width_at_300_K_eV": 0.74}}, "ground_state": {"method": "r²SCAN", "program": "our DFT code", "energy_above_hull_meV_per_atom": 0, "magnetic_order": "none"}, "notes_on_the_results": {"notes": ["Aligned by the mean electrostatic potential, HSE06's valence-band top lies 0.71 eV below r²SCAN's, and its conduction-band bottom 0.23 eV above r²SCAN's, whose gap is 5.24 eV with the supercell's settings. These values leave out spin–orbit coupling, which hardly changes the ground state's gap. Unless it is said below, a deep level stays put while those edges move, so its depth changes by that edge's shift.", "The level (+1/−1) takes more than one electron at once (negative U), and there the charge 0 lies 0.47 eV higher.", "At a charge of +1, it has 2 O at 1.18 to 1.24 Å. At a charge of −1, it has 1 W at 2.02 Å and 1 O at 2.46 Å.", "At a charge of −1 the defect can capture a hole from the valence-band top, which frees 3.72 eV. The atoms then rearrange, by 9.2 amu^½ Å in mass-weighted distance, and give 1.71 eV to phonons, so the emission peaks at 2.01 eV. Of that relaxation, 0.44 eV is the correction for the cell's size, mostly for the ions' polarisation beyond it. The motion and its forces are only those within the cell. An atom moves by 1.5 Å or more, so that distance is too long if a like site lies nearer. By the forces that set off that motion, the phonons' mean energy is 32 meV, and so the Huang–Rhys factor is 54. That makes the band 0.55 eV wide at half its height in the cold, and 0.74 eV at 300 K. The two states' parabolas cross 0.59 eV up, which is the classical barrier to capture without light. Any error in HSE06's gap passes into these energies. This capture is at the level (0/−1), 3.72 eV above the valence-band top and 2.45 eV below the conduction-band bottom. That isn't among the levels above, since the state at a charge of 0 misses being stable by 0.47 eV where it comes nearest. In that state, with one unpaired electron and 78% of the atoms' spin on one W, it has 1 O at 1.01 Å. One pair of parabolas doesn't describe so long a move, so the phonons' energy, the Huang–Rhys factor and the barrier can't be trusted. The hole is taken from its band's edge, though by this method it first traps itself in this crystal, by 0.66 eV, which would lower the zero-phonon line by as much. In our tests in GaN, this method's emission peaks were 0.15 to 0.9 eV too low.", "H₂ is taken as no richer than at 1000 K and 1 bar, and all else is at 0 K. Steam and hydrogen's other gaseous compounds are counted only as solids at 0 K, so in a crystal that hydrogen reduces easily the true formation energy is higher. With the Fermi level less than 2.13 eV above the valence-band top its energy is below zero, so it would form until it had pushed the Fermi level back."]}, "run_times": {"this_property": ["Our DFT code, r²SCAN single point (14 atoms, 36 k-points): 11 s on 4 vCPUs (Intel Xeon Platinum 8259CL).", "Our DFT code, HSE06 single point with band energies (14 atoms, 3×3×3 k-mesh, bands at 3 k-points): 88 s on 16 vCPUs (Intel Xeon).", "Our DFT code, r²SCAN single point with band energies (14 atoms, 75 k-points, bands at 4 k-points): 16 s on 4 vCPUs (Intel Xeon 6975P-C).", "Our DFT code, r²SCAN DFPT Γ-point phonons, permittivity and Born charges with their ground state (14 atoms, 36 k-points, further k-points of its own for the field's response): 51 s on 4 vCPUs (Intel Xeon 6975P-C).", "pydefect, finite-size charge corrections, 12 runs: 2 to 6 s each on 4 vCPUs, summing to 29 s.", "Its runs, timed or not, include those on the perfect crystal, and any on an element, but not those behind its hull of competing phases."]}}